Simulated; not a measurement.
{"formula": "RbBO2", "space_group": "R-3c", "property": "relaxed structure and ground state", "method": {"name": "MS2", "program": "VASP 6.6.1", "in_general": "The crystal is relaxed with density functional theory in VASP, a plane-wave PAW code, using MS2, a meta-GGA functional, with spin. DFT starts from a learned potential's guess (PET-MAD or PET-OMat) where that lies near the starting structure, and from the starting structure too where the guess goes far. A few collinear magnetic orders are tried wherever a moment survives, and the relaxation keeps the starting symmetry unless such an order lowers it. All this is at 0 K, for perfectly ordered crystals, without zero-point energy, spin–orbit coupling, a Hubbard U or long-range dispersion forces. VASP gives the energies, forces and stresses, and our own optimiser moves the atoms and the cell, with the stress corrected for the finite cutoff. In our tests, runs on one structure settled in states up to 0.17 eV per atom apart, and volumes were up to 8% too small."}, "structure": {"cell": {"a": 13.139, "c": 7.759}, "sites": [["Rb", "18e", 0.4396, 0, 0.25], ["B", "18e", 0.1096, 0, 0.25], ["O", "18e", 0.2096, 0, 0.25], ["O", "18e", 0.8947, 0, 0.25]], "relaxed_in": "MS2", "starting_structure": "a measured one from the Crystallography Open Database", "before_relaxation": {"space_group": "R-3c", "cell": {"a": 13.157, "c": 7.743}, "sites": [["Rb", "18e", 0.4382, 0, 0.25], ["B", "18e", 0.1092, 0, 0.25], ["O", "18e", 0.2091, 0, 0.25], ["O", "18e", 0.8954, 0, 0.25]]}}, "values": {"volume_Å3_per_atom": 16.11, "density_g_per_cm3": 3.31, "formation_energy_eV_per_atom": -2.306, "band_gap_eV": 4.31, "least_direct_gap_eV": 4.31, "magnetic_order": "none"}, "measured": ["Measured at an unlisted temperature: a = 13.157 Å and c = 7.743 Å (Schmid and Schnick, Acta Crystallographica C, 2004; COD 2014187). The relaxed volume is 0.1% smaller. In the measured cell, the relaxed fractional coordinates put every atom within 0.02 Å of its measured place."], "notes_on_the_results": {"notes": ["Relaxed RbBO₂: space group R-3c, 24 atoms in the primitive cell, 16.11 Å³ per atom, 3.31 g/cm³", "Neighbours: Rb has 7 O at 2.89 to 3.02 Å. B has 3 O (1 at 1.31 and 2 at 1.41 Å). O1 has 1 B at 1.31 Å and 5 Rb (2 at 2.89, 2 at 3.00 and 1 at 3.02 Å). O2 has 2 B at 1.41 Å (124° apart) and 2 Rb at 2.90 Å. The shortest Rb–B distance is 3.23 Å and Rb–Rb 3.54 Å.", "Formation energy: −2.306 eV per atom, from bcc Rb (space group Im-3m), α-rhombohedral B (space group R-3m) and O₂ molecules.", "Magnetism: no moments survive from a start with parallel spins.", "Band gap (MS2): 4.31 eV, direct, at Γ."]}, "run_times": {"this_calculation": ["The learned potential PET-MAD, first guess at the structure, which DFT may not use (24 atoms): 9 s on 4 vCPUs (AMD EPYC).", "VASP, MS2 single point, 2 runs (24 atoms): 7.2 min (3×3×3 k-mesh, spin-polarised, light settings) and 12 min (4×4×4 k-mesh) on 4 vCPUs (AMD EPYC).", "The learned potential PET-OMat, finite-difference Hessian to precondition DFT's relaxation (24 atoms): 11 s on 4 vCPUs (Intel Xeon).", "VASP, MS2 relaxation (24 atoms, 3×3×3 k-mesh, 3 steps): 4.2 min on 16 vCPUs (Intel Xeon).", "VASP, MS2 single point with band energies (24 atoms, 3×3×3 k-mesh, bands at 47 k-points): 5.9 min on 16 vCPUs (Intel Xeon).", "Together these used 4.0 vCPU-hours."]}}